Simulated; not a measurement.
{"material": "amorphous SiO₂/largely crystalline HfO₂ with an oxide layer of 75% Zr and 25% Ga", "family": "dipole layers between amorphous silica and largely crystalline hafnia", "design": {"dopant": "Ga", "codopant": "Zr", "share": 75}, "added_cations_1e14_per_cm2": {"Ga": 1.81, "Zr": 5.44}, "method": "Learned potentials made this structure. NEP89 quenched the two films, and PET-MAD relaxed them, and then, with every mass set to 25 u, melted the middle of the stack at 5000 K, held it at 3200 K for 4.5 ps, cooled it to 1400 K in 9 ps and then to 100 K, and relaxed it. r²SCAN at 500 eV (PAW, Γ point, dipole correction) then relaxed it for up to 12 steps, towards 0.12 eV/Å. Atoms tagged 0 stayed where the potentials put them, and those tagged 2 moved as one body. The undoped stacks' and crystalline oxides' values were calculated beforehand in the DFT code, with the same PAW files. A threshold shift is the vacuum step of a blank, which is the same stack with a layer of HfO₂, less this stack's.", "check_against_measurements": "This method missed its check: for six elements, differences between mean shifts were 0.32 V off, where 0.25 was allowed and predicting no change gives 0.44. That supports a large change's direction, and not its size. The other quantities are unchecked. No measured shift was compared for Ga. No measured shift was compared for Zr.", "limits": "There is no silicon channel, gate metal or fixed charge, and the layer was put at the interface by hand. The potentials have no explicit long-range electrostatics. PET-MAD's energies favour large dipoles more than r²SCAN's do, so it probably exaggerates differences between layers. The slab's free faces can set its gap. The melt's height is fixed by an assumed volume for each oxide, which the added thickness mostly repeats.", "note": "This is one small glass. Its step scatters from glass to glass by 0.6 to 1.2 V, depending on the layer, so only the mean of many is a prediction. A state's shares are as the DFT code divides it among the atoms, and another division would give other shares.", "zero_of_the_shifts": "The blank only adds HfO₂ to HfO₂, which should shift nothing, yet its vacuum step lies 0.26 ± 0.05 V from that of the stack with no layer, for an unknown cause. So the zero of these shifts is unsure by about that much, and those from the blank were mostly more negative than the measured ones. This layer's mean shift is negative from the blank and positive from the stack with no layer, so the calculation doesn't show which way it moves a threshold.", "threshold_shift_of_all_cells_V": {"mean": -0.152, "standard_error": 0.068, "cells": 128, "mean_from_the_stack_with_no_layer": 0.113}, "r2SCAN": {"vacuum_step_hafnia_less_silica_eV": 0.413, "slab_gap_eV": 3.638, "highest_filled_state_shares": {"O": 0.96, "Si": 0.0, "Hf": 0.04, "Zr": 0.0, "Ga": 0.0}, "lowest_empty_state_shares": {"O": 0.35, "Si": 0.03, "Hf": 0.02, "Zr": 0.6, "Ga": 0.0}, "threshold_shift_V": -1.836, "largest_force_left_eV_per_angstrom": 0.086, "dopants": {"Ga": {"effective_coordination_number": 3.89, "oxygen_bond_angstrom": 1.856, "share_of_its_oxygens_on_Si": 0.44, "share_of_its_oxygens_on_Hf": 0.56}, "Zr": {"effective_coordination_number": 4.79, "oxygen_bond_angstrom": 2.05, "share_of_its_oxygens_on_Si": 0.35, "share_of_its_oxygens_on_Hf": 0.62}}, "Si_O_Si_bridges": 41, "oxygens_on_one_Si": 15, "O_O_bonds": 0}, "structure_from_the_learned_potentials": {"cell_angstrom": [10.5, 10.5, 29.0], "elements": "O O Si O O O O O O Si Si O Si Si Si O O O Si O O O Si O O O Si Si O O Si O O O Si O Si O O Si O O O O O Si O Si O Si Si O O Si Si Si O O O O O Si O O O O Si Si O O O O Hf Hf O Hf O O Hf O Hf O O Hf Hf O Hf O Hf O O O O O O Hf O O O O O Hf O Hf O O Hf Hf O O Hf O O O O O O O O O Hf O O O O Hf O O Hf Hf Hf O O Hf O Hf Hf O O O O O Hf O O O Zr O O O O Zr Zr O Ga Zr Zr O Ga O O O O O Zr O O", "tags": "10000100011111010100010000011110100100011101110110011100100100010010101011121212111122212122221111112211112121212221212212112212111122222222112211111111111111111111111", "positions_angstrom": [[5.607, 4.475, 10.217], [2.27, 1.735, 8.41], [4.449, 5.534, 6.212], [8.019, 7.15, 5.219], [8.524, 3.012, 6.444], [0.063, 5.947, 10.782], [5.318, 6.712, 5.471], [0.569, 9.319, 8.66], [6.514, 10.289, 7.71], [3.01, 1.46, 9.874], [2.362, 8.119, 11.753], [3.747, 8.947, 11.385], [1.568, 0.268, 12.567], [1.956, 0.492, 15.611], [6.81, 8.898, 8.527], [7.589, 2.139, 10.172], [5.598, 1.404, 5.847], [8.313, 9.034, 9.157], [6.651, 0.181, 6.112], [6.735, 7.722, 7.417], [9.37, 0.597, 7.863], [9.123, 6.06, 13.647], [8.494, 4.187, 7.556], [1.124, 5.967, 8.335], [9.398, 8.479, 6.91], [2.342, 7.92, 7.188], [1.857, 1.486, 6.822], [8.874, 3.093, 9.998], [4.534, 0.672, 10.089], [2.463, 6.981, 12.861], [0.316, 2.641, 12.148], [7.057, 4.287, 8.257], [6.754, 3.434, 12.393], [2.818, 5.676, 6.118], [5.484, 4.293, 8.602], [3.677, 2.782, 10.598], [4.62, 2.615, 6.344], [8.17, 0.663, 5.675], [8.886, 5.684, 7.14], [5.118, 7.885, 15.861], [1.286, 9.213, 12.28], [6.796, 6.114, 12.117], [1.88, 10.378, 6.59], [3.096, 1.551, 16.256], [10.25, 2.564, 10.655], [1.378, 6.093, 9.914], [4.791, 5.529, 7.807], [2.996, 4.023, 11.437], [2.338, 9.54, 16.192], [1.972, 9.331, 7.823], [1.638, 6.504, 6.868], [5.586, 5.204, 17.852], [2.368, 0.485, 13.964], [6.747, 4.722, 11.384], [9.27, 1.555, 6.54], [6.573, 7.714, 5.797], [2.017, 7.537, 10.276], [0.367, 1.914, 6.263], [4.869, 4.063, 5.612], [5.602, 8.716, 9.58], [4.868, 2.918, 7.946], [9.285, 6.987, 6.258], [3.149, 9.836, 8.815], [6.535, 10.488, 11.942], [9.59, 3.572, 8.584], [6.321, 9.27, 5.325], [4.283, 9.527, 9.985], [9.541, 9.507, 8.166], [2.128, 0.827, 11.09], [3.066, 2.214, 6.025], [2.456, 4.951, 10.252], [0.346, 6.641, 5.867], [4.826, 4.542, 19.654], [8.218, 3.191, 14.162], [9.897, 0.487, 20.144], [3.018, 0.766, 22.243], [6.535, 0.498, 20.151], [8.268, 9.858, 21.765], [4.671, 9.687, 19.629], [6.516, 7.453, 23.778], [1.427, 4.583, 19.294], [8.177, 3.033, 18.064], [10.046, 5.754, 20.066], [3.723, 5.955, 14.012], [10.017, 6.014, 22.255], [3.014, 4.639, 23.728], [8.271, 3.349, 23.351], [2.919, 8.689, 19.284], [4.769, 8.6, 23.349], [6.506, 5.876, 20.119], [1.269, 7.13, 21.962], [4.766, 1.884, 21.958], [4.768, 7.132, 21.96], [3.015, 9.89, 23.711], [5.248, 7.167, 14.107], [8.263, 9.691, 19.652], [1.082, 3.721, 17.478], [0.511, 1.163, 15.849], [10.209, 3.308, 19.541], [1.283, 1.051, 18.352], [10.016, 7.452, 23.777], [3.018, 6.013, 22.255], [6.356, 8.549, 19.765], [2.515, 7.973, 17.448], [4.726, 0.687, 18.249], [3.256, 3.312, 19.047], [6.517, 6.016, 22.252], [7.191, 4.396, 16.784], [10.021, 2.199, 23.771], [1.346, 6.312, 18.076], [8.268, 8.603, 23.35], [0.671, 8.761, 17.951], [8.273, 4.608, 21.772], [1.272, 1.883, 21.953], [1.263, 9.855, 21.764], [6.577, 7.033, 16.162], [6.52, 9.895, 23.721], [3.012, 0.536, 20.159], [4.773, 9.856, 21.765], [10.022, 4.642, 23.729], [1.084, 9.955, 19.635], [3.018, 2.196, 23.778], [6.417, 3.232, 19.762], [9.983, 8.482, 20.109], [4.763, 4.606, 21.772], [4.767, 3.349, 23.353], [8.1, 0.415, 18.052], [6.518, 4.642, 23.723], [6.568, 7.084, 18.382], [10.002, 7.216, 18.614], [8.47, 4.273, 19.706], [5.372, 9.421, 15.332], [8.266, 7.132, 21.96], [10.02, 0.764, 22.245], [6.518, 2.202, 23.774], [1.268, 8.599, 23.349], [6.518, 0.767, 22.246], [3.02, 7.45, 23.781], [10.017, 9.893, 23.72], [8.269, 1.883, 21.958], [5.974, 2.681, 16.597], [3.109, 5.637, 20.091], [1.27, 3.348, 23.351], [1.268, 4.604, 21.77], [7.746, 8.676, 13.907], [8.326, 4.543, 10.752], [4.508, 2.504, 15.191], [8.305, 5.629, 18.075], [3.753, 4.242, 15.045], [4.023, 4.708, 12.42], [8.277, 8.177, 18.168], [6.615, 1.631, 18.428], [6.609, 10.26, 13.967], [6.92, 4.629, 14.807], [3.052, 1.594, 18.417], [7.312, 6.785, 14.049], [10.281, 2.341, 17.43], [3.589, 7.094, 15.835], [9.547, 5.4, 12.086], [9.029, 3.492, 15.884], [4.856, 8.165, 17.605], [9.785, 3.631, 12.91], [7.74, 1.334, 14.373], [1.748, 3.377, 12.274], [5.939, 1.704, 11.485], [5.125, 1.59, 13.479], [0.233, 1.17, 12.776]]}, "structure_after_r2SCAN": {"cell_angstrom": [10.5, 10.5, 29.0], "elements": "O O Si O O O O O O Si Si O Si Si Si O O O Si O O O Si O O O Si Si O O Si O O O Si O Si O O Si O O O O O Si O Si O Si Si O O Si Si Si O O O O O Si O O O O Si Si O O O O Hf Hf O Hf O O Hf O Hf O O Hf Hf O Hf O Hf O O O O O O Hf O O O O O Hf O Hf O O Hf Hf O O Hf O O O O O O O O O Hf O O O O Hf O O Hf Hf Hf O O Hf O Hf Hf O O O O O Hf O O O Zr O O O O Zr Zr O Ga Zr Zr O Ga O O O O O Zr O O", "tags": "10000100011111010100010000011110100100011101110110011100100100010010101011121212111122212122221111112211112121212221212212112212111122222222112211111111111111111111111", "positions_angstrom": [[5.594, 4.488, 10.203], [2.27, 1.735, 8.41], [4.449, 5.534, 6.212], [8.019, 7.15, 5.219], [8.524, 3.012, 6.444], [0.083, 5.916, 10.77], [5.318, 6.712, 5.471], [0.569, 9.319, 8.66], [6.514, 10.289, 7.71], [3.004, 1.467, 9.872], [2.32, 8.147, 11.724], [3.721, 8.957, 11.377], [1.523, 0.304, 12.532], [1.859, 0.609, 15.551], [6.81, 8.898, 8.527], [7.574, 2.182, 10.155], [5.598, 1.404, 5.847], [8.313, 9.031, 9.15], [6.651, 0.181, 6.112], [6.735, 7.722, 7.417], [9.37, 0.597, 7.863], [9.076, 6.15, 13.596], [8.494, 4.187, 7.556], [1.124, 5.967, 8.335], [9.398, 8.479, 6.91], [2.342, 7.92, 7.188], [1.857, 1.486, 6.822], [8.86, 3.127, 10.004], [4.518, 0.684, 10.071], [2.374, 6.969, 12.792], [0.29, 2.686, 12.16], [7.057, 4.287, 8.257], [6.747, 3.504, 12.366], [2.818, 5.676, 6.118], [5.484, 4.293, 8.602], [3.669, 2.792, 10.591], [4.62, 2.615, 6.344], [8.17, 0.663, 5.675], [8.886, 5.684, 7.14], [5.021, 7.982, 15.769], [1.252, 9.244, 12.255], [6.778, 6.194, 12.025], [1.88, 10.378, 6.59], [3.004, 1.662, 16.179], [10.237, 2.623, 10.663], [1.393, 6.097, 9.913], [4.791, 5.529, 7.807], [2.994, 4.04, 11.434], [2.253, 9.654, 16.106], [1.972, 9.331, 7.823], [1.638, 6.504, 6.868], [5.476, 5.338, 17.742], [2.329, 0.582, 13.904], [6.742, 4.775, 11.354], [9.27, 1.555, 6.54], [6.573, 7.714, 5.797], [1.991, 7.565, 10.24], [0.367, 1.914, 6.263], [4.869, 4.063, 5.612], [5.596, 8.722, 9.572], [4.868, 2.918, 7.946], [9.285, 6.987, 6.258], [3.149, 9.836, 8.815], [6.462, 10.539, 11.865], [9.59, 3.572, 8.584], [6.321, 9.27, 5.325], [4.284, 9.54, 9.991], [9.541, 9.507, 8.166], [2.099, 0.836, 11.055], [3.066, 2.214, 6.025], [2.494, 4.972, 10.23], [0.346, 6.641, 5.867], [4.709, 4.698, 19.565], [8.156, 3.257, 14.133], [9.788, 0.641, 20.022], [2.903, 0.924, 22.14], [6.426, 0.644, 20.048], [8.153, 10.015, 21.662], [4.57, 9.851, 19.558], [6.402, 7.61, 23.675], [1.321, 4.733, 19.185], [8.057, 3.188, 17.987], [9.928, 5.906, 19.956], [3.649, 6.01, 13.989], [9.903, 6.171, 22.152], [2.899, 4.797, 23.625], [8.156, 3.506, 23.248], [2.834, 8.841, 19.173], [4.654, 8.758, 23.246], [6.393, 6.027, 20.008], [1.154, 7.287, 21.859], [4.652, 2.042, 21.855], [4.653, 7.289, 21.857], [2.901, 10.048, 23.608], [5.177, 7.203, 13.988], [8.157, 9.846, 19.554], [0.993, 3.844, 17.38], [0.419, 1.295, 15.747], [10.104, 3.461, 19.433], [1.187, 1.181, 18.25], [9.901, 7.609, 23.674], [2.903, 6.17, 22.152], [6.233, 8.699, 19.652], [2.413, 8.089, 17.366], [4.622, 0.837, 18.153], [3.151, 3.456, 18.962], [6.402, 6.174, 22.149], [7.071, 4.537, 16.713], [9.907, 2.357, 23.668], [1.23, 6.445, 17.964], [8.153, 8.761, 23.247], [0.581, 8.897, 17.855], [8.158, 4.766, 21.669], [1.157, 2.041, 21.85], [1.148, 10.013, 21.661], [6.492, 7.154, 16.052], [6.405, 10.053, 23.618], [2.9, 0.691, 20.056], [4.658, 10.014, 21.662], [9.908, 4.799, 23.626], [0.972, 10.093, 19.539], [2.903, 2.354, 23.675], [6.288, 3.38, 19.666], [9.883, 8.632, 20.004], [4.649, 4.763, 21.669], [4.652, 3.506, 23.25], [7.992, 0.573, 17.958], [6.404, 4.8, 23.62], [6.469, 7.232, 18.289], [9.893, 7.368, 18.513], [8.363, 4.43, 19.619], [5.27, 9.497, 15.186], [8.152, 7.29, 21.858], [9.905, 0.922, 22.142], [6.403, 2.36, 23.671], [1.153, 8.757, 23.246], [6.403, 0.924, 22.143], [2.906, 7.607, 23.678], [9.902, 10.051, 23.617], [8.154, 2.041, 21.855], [5.896, 2.792, 16.469], [2.999, 5.797, 19.973], [1.156, 3.506, 23.248], [1.153, 4.762, 21.667], [7.719, 8.748, 13.83], [8.319, 4.589, 10.723], [4.418, 2.58, 15.116], [8.188, 5.78, 17.969], [3.666, 4.325, 15.038], [4.022, 4.72, 12.414], [8.17, 8.33, 18.08], [6.505, 1.786, 18.344], [6.576, 10.31, 13.883], [6.884, 4.753, 14.724], [2.946, 1.734, 18.358], [7.249, 6.861, 13.979], [10.181, 2.474, 17.373], [3.488, 7.208, 15.718], [9.533, 5.442, 12.076], [8.958, 3.585, 15.829], [4.754, 8.266, 17.474], [9.763, 3.683, 12.917], [7.692, 1.394, 14.294], [1.736, 3.398, 12.255], [5.887, 1.784, 11.471], [5.069, 1.685, 13.385], [0.178, 1.191, 12.721]]}, "run_times": ["melt and quench of 2 cells with the learned potential PET-MAD, 64 runs (167 atoms): 3,161 to 8,061 s each on 4 vCPUs (AMD EPYC).", "r²SCAN relaxation, 128 runs (167 atoms): 102 to 1,540 s each on 16 vCPUs (AMD EPYC, Intel Xeon).", "HSE06 single point, 4 runs (167 atoms): 429 to 644 s each on 16 vCPUs (AMD EPYC)."]}